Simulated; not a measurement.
{"material": "amorphous B₀.₇Mg₀.₃O₁.₃₅ on GaN", "family": "amorphous insulators on GaN and silicon carbide", "design": {"channel": "GaN", "host": "B", "guest": "Mg", "share": 0.3, "nitrogen": 0}, "what": "one cell of amorphous B₀.₇Mg₀.₃O₁.₃₅", "formula": "Mg17B40O77", "method": "Quenched from the melt with the learned potential PET-MAD, which also gave the vibrations, and relaxed with its cell in r²SCAN (our DFT code). The gap with vibrations is from one snapshot, so its difference from the gap at rest is noisy. A gap is at Γ. It passes over one filled level for every 20 anions, and up to as many empty ones that are spread over fewer than ten atoms. The optical permittivity is from r²SCAN in VASP.", "check_against_measurements": {"summary": "Barriers for holes were compared with 18 photoemission values from three groups, mostly of simple oxides on GaN. A change of insulator within one group's values was 0.63 eV off, against 1.03 eV for predicting no change, but among the metal oxides alone it was hardly better than predicting no change. Barriers for electrons failed the same check (1.6 eV off, no better than no change), and oxynitrides, the interface's own dipole and the other properties are unchecked.", "properties": {"barrier for holes": {"bar": "missed, with an error in a change of 0.63 eV, where 0.5 was allowed and predicting no change gives 1.03", "least_change_taken_as_resolved": "0.65 eV"}}, "failed": {"barrier for electrons": "an error in a change of 1.63 eV, against a bar of 0.50 and 1.60 for predicting no change"}}, "known_limit": "Against 12 measured cases on GaN and SiC, ten of this method's conduction edges were within about 0.8 eV, as often high as low. MgO's was about 3 eV too low, and that of an oxide of Al and Ti 1.5 eV too high. So a change in the barrier for electrons between insulators was no better than predicting none.", "caveats": ["By our own rule, a cell is partly crystallised if its cations' strongest Bragg peak is over half a perfect crystal's. Glassy ones have 0.15 to 0.4 of it, and some lie between.", "The hybrid's gaps of these glasses can miss those of real films by about 2 eV either way. Silica's is 9.9 eV against a measured 8.9 (Afanas'ev and Stesmans, 2000), and MgO's barriers on GaN are 2.3 eV for holes and 0.1 for electrons, against a measured 1.2 and 2.8 (Supardan and colleagues, 2019)."], "quench_ps": 14.4, "partly_crystallised": false, "density_g_cm3": 2.0, "optical_permittivity_zz": 2.138, "gap_ev": {"r2scan": 5.103, "hse06": 6.181, "dielectric_dependent_pbe0": 9.033, "dielectric_dependent_pbe0_with_vibrations": 8.814}, "cations": {"B": {"anions_around": 2.925, "median_bond_angstrom": 1.368}, "Mg": {"anions_around": 4.941, "median_bond_angstrom": 2.021}}, "largest_force_left_ev_angstrom": 0.118, "structure_from_learned_potential": {"lattice_angstrom": [[12.086, 0.0, 0.0], [0.0, 12.086, 0.0], [0.0, 0.0, 12.086]], "sites_fractional": [["B", 0.9771, 0.5851, 0.9487], ["O", 0.6675, 0.679, 0.1786], ["O", 0.8895, 0.874, 0.8268], ["B", 0.2437, 0.4706, 0.8896], ["O", 0.0619, 0.9455, 0.9956], ["O", 0.5412, 0.0571, 0.4148], ["O", 0.6764, 0.2839, 0.4121], ["O", 0.2499, 0.4302, 0.5508], ["B", 0.6221, 0.6646, 0.087], ["B", 0.8537, 0.4468, 0.8858], ["O", 0.4222, 0.6496, 0.5945], ["B", 0.4959, 0.3789, 0.8418], ["B", 0.1274, 0.9866, 0.5938], ["Mg", 0.9783, 0.8054, 0.95], ["O", 0.9363, 0.4802, 0.9614], ["O", 0.7754, 0.9638, 0.9577], ["Mg", 0.3447, 0.2506, 0.9749], ["B", 0.8683, 0.1439, 0.3521], ["O", 0.7871, 0.4631, 0.273], ["O", 0.9565, 0.6472, 0.8539], ["B", 0.0514, 0.0018, 0.0921], ["O", 0.8552, 0.6745, 0.6878], ["O", 0.2193, 0.2417, 0.1164], ["B", 0.2815, 0.5754, 0.0449], ["B", 0.0115, 0.4579, 0.24], ["O", 0.0723, 0.7683, 0.6815], ["O", 0.1483, 0.8088, 0.8969], ["B", 0.8289, 0.1843, 0.1465], ["Mg", 0.9238, 0.8453, 0.66], ["B", 0.2565, 0.0967, 0.2926], ["O", 0.3819, 0.5033, 0.2802], ["O", 0.8068, 0.0499, 0.3654], ["O", 0.4962, 0.7164, 0.7691], ["O", 0.6925, 0.8957, 0.7969], ["O", 0.3877, 0.0972, 0.0106], ["Mg", 0.1543, 0.8729, 0.2726], ["B", 0.8746, 0.6124, 0.772], ["O", 0.3428, 0.1607, 0.2513], ["Mg", 0.7744, 0.6929, 0.5477], ["O", 0.5551, 0.552, 0.3558], ["B", 0.6477, 0.236, 0.5], ["O", 0.1491, 0.7088, 0.1673], ["O", 0.2978, 0.817, 0.2153], ["B", 0.2878, 0.4477, 0.3085], ["B", 0.9189, 0.8743, 0.1787], ["O", 0.2101, 0.5013, 0.3714], ["O", 0.5093, 0.8103, 0.3838], ["Mg", 0.1377, 0.6786, 0.8003], ["B", 0.3628, 0.9995, 0.9546], ["O", 0.9016, 0.8157, 0.0919], ["O", 0.2629, 0.7329, 0.68], ["O", 0.2467, 0.9811, 0.9494], ["B", 0.1633, 0.9086, 0.9406], ["B", 0.261, 0.7281, 0.161], ["B", 0.5175, 0.6793, 0.666], ["O", 0.3723, 0.0679, 0.6091], ["B", 0.5111, 0.3166, 0.1725], ["Mg", 0.0515, 0.297, 0.3561], ["B", 0.1709, 0.8021, 0.6476], ["O", 0.9166, 0.772, 0.499], ["B", 0.0951, 0.6101, 0.1231], ["O", 0.3308, 0.539, 0.9487], ["O", 0.8217, 0.5611, 0.4359], ["B", 0.2872, 0.1306, 0.59], ["O", 0.6695, 0.919, 0.3395], ["B", 0.3101, 0.6663, 0.6015], ["O", 0.2682, 0.3409, 0.282], ["O", 0.621, 0.1902, 0.589], ["B", 0.0027, 0.7819, 0.4435], ["O", 0.0479, 0.3625, 0.1928], ["O", 0.5833, 0.2336, 0.1682], ["B", 0.3096, 0.2676, 0.2009], ["B", 0.0185, 0.247, 0.8212], ["O", 0.4354, 0.9304, 0.9132], ["B", 0.6212, 0.8166, 0.3771], ["B", 0.8572, 0.4895, 0.3598], ["O", 0.1755, 0.5271, 0.8262], ["O", 0.8135, 0.2758, 0.0809], ["O", 0.1839, 0.5287, 0.0819], ["Mg", 0.3995, 0.8991, 0.3034], ["O", 0.8261, 0.5114, 0.799], ["O", 0.7958, 0.1569, 0.9255], ["O", 0.1981, 0.897, 0.5958], ["O", 0.7999, 0.3493, 0.8984], ["B", 0.7842, 0.949, 0.3251], ["O", 0.0168, 0.988, 0.6019], ["O", 0.0203, 0.9466, 0.1885], ["O", 0.0079, 0.223, 0.7211], ["O", 0.4755, 0.2885, 0.8885], ["O", 0.0371, 0.6436, 0.0207], ["O", 0.7662, 0.8714, 0.6112], ["Mg", 0.4739, 0.1107, 0.1442], ["B", 0.5709, 0.003, 0.3283], ["O", 0.2944, 0.2457, 0.5787], ["O", 0.852, 0.8793, 0.2725], ["Mg", 0.7093, 0.6019, 0.3138], ["B", 0.1441, 0.1683, 0.1605], ["B", 0.2168, 0.3189, 0.5417], ["O", 0.5489, 0.4124, 0.2225], ["O", 0.5756, 0.6475, 0.9959], ["O", 0.329, 0.663, 0.0967], ["Mg", 0.0261, 0.163, 0.5694], ["Mg", 0.474, 0.6071, 0.8836], ["O", 0.4027, 0.305, 0.1326], ["O", 0.1767, 0.0904, 0.5798], ["O", 0.6108, 0.6687, 0.6087], ["O", 0.9665, 0.4453, 0.3484], ["O", 0.5758, 0.9264, 0.6512], ["O", 0.1495, 0.1439, 0.2725], ["Mg", 0.1079, 0.3648, 0.034], ["O", 0.2398, 0.3647, 0.9246], ["Mg", 0.5239, 0.0588, 0.5748], ["Mg", 0.5305, 0.6648, 0.4657], ["O", 0.8411, 0.2084, 0.2561], ["B", 0.2329, 0.5167, 0.4827], ["B", 0.7895, 0.91, 0.8558], ["O", 0.0264, 0.271, 0.9225], ["O", 0.0751, 0.1126, 0.0926], ["Mg", 0.5219, 0.8758, 0.7991], ["O", 0.945, 0.1825, 0.4193], ["O", 0.5194, 0.9868, 0.2303], ["B", 0.4942, 0.4912, 0.2888], ["O", 0.824, 0.0795, 0.1053], ["B", 0.6829, 0.8978, 0.6755], ["O", 0.6853, 0.7336, 0.409], ["B", 0.8058, 0.2617, 0.9673], ["B", 0.7977, 0.0651, 0.993], ["O", 0.0902, 0.7968, 0.3903], ["O", 0.0217, 0.5611, 0.1991], ["O", 0.5119, 0.4737, 0.8025], ["O", 0.1171, 0.2913, 0.5009], ["O", 0.2646, 0.9938, 0.328], ["O", 0.2447, 0.6227, 0.5203], ["Mg", 0.7043, 0.3291, 0.2624]]}, "structure_after_r2scan": {"lattice_angstrom": [[11.923, -0.37, 0.365], [-0.37, 12.368, 0.156], [0.365, 0.156, 11.723]], "sites_fractional": [["B", 0.9574, 0.5956, 0.9509], ["O", 0.692, 0.6871, 0.1594], ["O", 0.868, 0.9056, 0.8136], ["B", 0.268, 0.4621, 0.8865], ["O", 0.1135, 0.9109, 0.9536], ["O", 0.5918, 0.074, 0.4028], ["O", 0.643, 0.324, 0.4194], ["O", 0.2451, 0.4252, 0.5735], ["B", 0.6465, 0.6828, 0.0671], ["B", 0.8302, 0.4571, 0.8917], ["O", 0.4059, 0.662, 0.5877], ["B", 0.5244, 0.3836, 0.8492], ["B", 0.1135, 0.9837, 0.593], ["Mg", 0.9733, 0.8231, 0.8956], ["O", 0.9123, 0.4913, 0.9648], ["O", 0.7478, 0.9763, 0.9577], ["Mg", 0.354, 0.2508, 0.9783], ["B", 0.8747, 0.143, 0.3494], ["O", 0.7836, 0.4752, 0.2698], ["O", 0.9094, 0.6661, 0.8782], ["B", 0.0892, 0.9721, 0.0489], ["O", 0.8308, 0.6931, 0.7003], ["O", 0.2122, 0.2324, 0.1183], ["B", 0.2973, 0.5526, 0.0539], ["B", 0.0002, 0.4605, 0.2343], ["O", 0.0743, 0.7845, 0.7601], ["O", 0.2563, 0.7794, 0.9214], ["B", 0.8059, 0.1857, 0.1556], ["Mg", 0.897, 0.8577, 0.6538], ["B", 0.2659, 0.075, 0.2796], ["O", 0.3779, 0.4737, 0.3294], ["O", 0.865, 0.0331, 0.3397], ["O", 0.4751, 0.721, 0.7687], ["O", 0.6691, 0.9066, 0.793], ["O", 0.3834, 0.1017, 0.0412], ["Mg", 0.1816, 0.8703, 0.2391], ["B", 0.8436, 0.6288, 0.7875], ["O", 0.3354, 0.1686, 0.2658], ["Mg", 0.767, 0.6913, 0.547], ["O", 0.5512, 0.5691, 0.3444], ["B", 0.6241, 0.2646, 0.5079], ["O", 0.1647, 0.6945, 0.1492], ["O", 0.3154, 0.778, 0.2363], ["B", 0.2729, 0.4275, 0.3317], ["B", 0.9337, 0.8635, 0.1428], ["O", 0.1891, 0.4785, 0.3917], ["O", 0.5257, 0.8197, 0.3846], ["Mg", 0.1746, 0.6715, 0.8401], ["B", 0.3668, 0.0028, 0.9913], ["O", 0.9056, 0.8201, 0.0493], ["O", 0.2445, 0.7343, 0.6789], ["O", 0.2768, 0.9314, 0.0484], ["B", 0.2224, 0.8661, 0.9681], ["B", 0.2768, 0.6979, 0.173], ["B", 0.4996, 0.6876, 0.6618], ["O", 0.3683, 0.0723, 0.5748], ["B", 0.4993, 0.3321, 0.1752], ["Mg", 0.0478, 0.3252, 0.3741], ["B", 0.1577, 0.8078, 0.6803], ["O", 0.9263, 0.7725, 0.5084], ["B", 0.1026, 0.6016, 0.1038], ["O", 0.3557, 0.5223, 0.9571], ["O", 0.8116, 0.5689, 0.4383], ["B", 0.2813, 0.1302, 0.5789], ["O", 0.694, 0.925, 0.326], ["B", 0.2915, 0.6683, 0.6005], ["O", 0.239, 0.3315, 0.2878], ["O", 0.6042, 0.2051, 0.5959], ["B", 0.006, 0.7935, 0.4348], ["O", 0.0367, 0.3657, 0.1974], ["O", 0.5698, 0.2523, 0.1775], ["B", 0.2947, 0.2649, 0.208], ["B", 0.009, 0.2406, 0.8335], ["O", 0.4187, 0.9704, 0.898], ["B", 0.6393, 0.8245, 0.3715], ["B", 0.8479, 0.4994, 0.3613], ["O", 0.2166, 0.5257, 0.8184], ["O", 0.7922, 0.278, 0.0909], ["O", 0.1857, 0.5164, 0.0729], ["Mg", 0.4205, 0.8835, 0.2895], ["O", 0.8025, 0.5215, 0.8036], ["O", 0.7728, 0.1674, 0.9296], ["O", 0.1748, 0.8937, 0.6065], ["O", 0.7778, 0.3564, 0.904], ["B", 0.814, 0.9433, 0.3004], ["O", 0.0014, 0.9856, 0.5987], ["O", 0.0439, 0.9206, 0.1488], ["O", 0.9991, 0.2028, 0.7364], ["O", 0.4978, 0.2936, 0.8984], ["O", 0.0567, 0.6347, 0.9907], ["O", 0.7485, 0.879, 0.5984], ["Mg", 0.475, 0.1196, 0.1721], ["B", 0.6025, 0.0092, 0.3192], ["O", 0.2858, 0.2429, 0.591], ["O", 0.8646, 0.866, 0.2431], ["Mg", 0.7134, 0.6127, 0.3028], ["B", 0.1565, 0.1318, 0.1345], ["B", 0.2099, 0.3154, 0.5617], ["O", 0.5411, 0.4306, 0.2129], ["O", 0.599, 0.6767, 0.9747], ["O", 0.347, 0.6228, 0.1255], ["Mg", 0.016, 0.156, 0.574], ["Mg", 0.4936, 0.6068, 0.8811], ["O", 0.39, 0.3187, 0.1392], ["O", 0.169, 0.085, 0.5708], ["O", 0.5971, 0.6718, 0.6056], ["O", 0.9558, 0.4565, 0.3514], ["O", 0.5581, 0.9318, 0.643], ["O", 0.1581, 0.0798, 0.2386], ["Mg", 0.1137, 0.356, 0.0394], ["O", 0.2509, 0.3568, 0.9207], ["Mg", 0.5257, 0.065, 0.5609], ["Mg", 0.527, 0.6729, 0.4583], ["O", 0.8179, 0.2054, 0.2686], ["B", 0.2192, 0.5054, 0.5016], ["B", 0.7648, 0.9285, 0.8516], ["O", 0.0144, 0.278, 0.9326], ["O", 0.1079, 0.0832, 0.045], ["Mg", 0.4941, 0.881, 0.7979], ["O", 0.9403, 0.1931, 0.4214], ["O", 0.5412, 0.9925, 0.2267], ["B", 0.4894, 0.4932, 0.296], ["O", 0.7983, 0.085, 0.1112], ["B", 0.664, 0.9055, 0.6671], ["O", 0.6975, 0.7411, 0.3996], ["B", 0.7835, 0.2686, 0.9735], ["B", 0.7728, 0.0743, 0.9963], ["O", 0.0875, 0.8167, 0.366], ["O", 0.0138, 0.5589, 0.1799], ["O", 0.5443, 0.478, 0.8083], ["O", 0.1097, 0.2899, 0.5192], ["O", 0.2977, 0.9786, 0.3089], ["O", 0.2253, 0.6115, 0.5296], ["Mg", 0.6963, 0.3409, 0.2608]]}, "run_times": ["r²SCAN and HSE06 on the channel's crystal in our DFT code (4 atoms): 11 s on 16 vCPUs (Intel Xeon).", "melt, quench and vibrations of the glass with PET-MAD, 6 runs (134 atoms): 1,588 to 3,494 s each on 4 vCPUs (AMD EPYC, Intel Xeon).", "r²SCAN relaxation of the glass in our DFT code, 6 runs (134 atoms): 339 to 1,558 s each on 16 vCPUs (AMD EPYC, Intel Xeon).", "levels of the glass in our DFT code, once with HSE06 and twice with dielectric-dependent PBE0, 6 runs (134 atoms): 281 to 859 s each on 16 vCPUs (AMD EPYC, Intel Xeon).", "melt and quench of the insulator on the channel with PET-MAD, 10 runs (318 atoms): 852 to 3,114 s each on 16 vCPUs (AMD EPYC, Intel Xeon).", "r²SCAN relaxation of the stack in our DFT code, 10 runs (408 atoms): 630 to 1,819 s each on 16 vCPUs (AMD EPYC, Intel Xeon)."]}